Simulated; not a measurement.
{"formula": "TlAcCl", "space_group": "R-3m", "property": "effective masses", "method": {"name": "r²SCAN+rVV10 without spin–orbit coupling or phonons, as the bare bands' conductivity masses, averaged over each edge's carriers at 300 K", "program": "The DFT code and BoltzTraP2 26.3.1", "known_error": "Without spin–orbit coupling, masses in compounds of Tl, Pb, Bi, Po or At can be far off, and in our tests on two lead chalcogenides were about four times the measured ones or more."}, "notes": ["A carrier's mass is the harmonic mean over directions.", "The distance to the next band is the least at one k-point, among the states within 0.1 eV of the edge.", "Spin–orbit coupling on its heavy atoms can change the masses markedly.", "Coordinates of k are in the reciprocal axes of the conventional cell.", "The remaining notes are on the crystal's structure and ground state.", "Without spin–orbit coupling, the gap in r²SCAN+rVV10 of a halide of Tl or Pb is typically about 10% too narrow.", "With spin–orbit coupling a gap in r²SCAN+rVV10 is usually too narrow, so it needn't be nearer the real one than the gap without."], "caution": "Some of these results are doubtful; see the notes after them.", "structure": {"cell": {"a": 4.852, "c": 27.343}, "sites": [["Tl", "6c", 0, 0, 0.1463], ["Ac", "6c", 0, 0, 0.4163], ["Cl", "6c", 0, 0, 0.3]], "relaxed_in": "r²SCAN+rVV10", "starting_structure": "a calculated one from the Alexandria database"}, "values": {"electron_mass_mₑ": 0.24, "electron_masses_by_direction_mₑ": {"in the ab plane": 0.19, "along c": 0.58}, "electron_density_of_states_mass_mₑ": 0.57, "effective_density_of_conduction_states_at_300_K_per_cm3": 1.1e+19, "conduction_bottom_at": "zone-boundary point k = (0, 0, 1.5)", "distance_to_the_next_conduction_band_eV": 0.55, "hole_mass_mₑ": 2.0, "hole_masses_by_direction_mₑ": {"in the ab plane": 1.6, "along c": 4.7}, "hole_density_of_states_mass_mₑ": 3.6, "effective_density_of_valence_states_at_300_K_per_cm3": 1.7e+20, "valence_top_at": "zone-boundary point k = (0, 0, 1.5)", "distance_to_the_next_valence_band_eV": 0.11}, "ground_state": {"method": "r²SCAN+rVV10", "program": "dft", "energy_above_hull_meV_per_atom": 48, "magnetic_order": "none"}, "notes_on_the_results": {"notes": ["HSE06 puts the conduction bottom at zone-boundary point k = (0, 0.5, 1), so the electrons' masses may differ from these.", "HSE06 puts the valence top near k = (0, 0.11, 0.02), so the holes' masses may differ from these."]}, "run_times": {"this_property": ["r²SCAN+rVV10 single point with band energies (6 atoms, 196 k-points, bands at 42 k-points): 41 s on 4 vCPUs (Intel Xeon).", "r²SCAN+rVV10 single point with band energies, 5 runs (6 atoms, 196 k-points): from 13 s (bands at 194 k-points) to 22 s (bands at 320 k-points) on 16 vCPUs (Intel Xeon), summing to 92 s.", "BoltzTraP2, band interpolation and Boltzmann transport (6 atoms, 5 bands, 710 irreducible k-points): 28 s on 4 vCPUs (AMD EPYC).", "Together these used 29 vCPU-minutes."]}}